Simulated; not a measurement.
{"fragment": "NH2NH", "formula": "H3N2", "covered_by": "C6H6*, 3 in the cell, or 1.7 a nm²", "abbreviations": {"C6H6": "benzene, C6H6"}, "face": "Mo(110)", "about": "Part of a network of reactions for the thermal atomic layer deposition of Mo on itself. The slab was cut from the crystal at rev-vdW-DF2's lattice (a = 3.149 Å), and is 6.7 Å thick, with its lowest 50% of atoms held. In rev-vdW-DF2's tests of this slab with Cl, CO and an adatom, a finer k-mesh than the energies' moved an energy of adsorption by up to 0.03 eV (1.5%), a wider cell (where the site was the same) by 0.02 eV (0.8%), and more held layers by 0.02 eV (0.9%), where the percentages are of those energies' mean size. ", "method": "Plane-wave PAW DFT in our DFT code. rev-vdW-DF2 made the structures and vibrations, from starts that learned potentials proposed, and r²SCAN+rVV10, optB88-vdW and RPBE are single points on those structures. optB88-vdW is close kin to rev-vdW-DF2, so their agreement shows little. RPBE has no dispersion, so it binds large fragments too weakly, to the slab and to each other. A star marks what is adsorbed. Energies are electronic, with no zero-point energy unless they say so. PET-MAD ran with D3 dispersion. The slab is Mo100, with its lowest 50 atoms held, in a cell of 1.75 nm² by 22.5 Å, with a dipole correction. Its k-mesh is 2×2 shifted for structures and 3×3 for energies, which are extrapolated from a Gaussian smearing of 0.2 eV. Each energy had a search for lower electronic states. rev-vdW-DF2's also tested for a magnet, and the other methods have spin only where it found one. In a bond or a structure the slab's atoms are marked (s) and the layer's (l), and z is from the slab's highest atom under the layer alone. Atoms count as bonded within 1.22 times the sum of their covalent radii plus 0.1 Å, and hollows of different stacking aren't told apart. Wavenumbers are with the slab held still, so by the reduced mass the stretch of a bond to one of its atoms is too low, by up to about half where that atom is much the lighter. The layer is held still too, so the stretch of a heavy atom's bond to one of its light atoms can be several times too low. The layer's copies are spectators, and whatever the equation names is added to them. Every structure has that same count, which stay whole on the slab but are arranged anew, and its energy is taken against the layer alone, as its own search arranged it, which needn't be the lowest way. What is added can squeeze the spectators into the rest of a small cell, which can cost more than on a wide face at this coverage. Only a metal atom that is added, bare or in a complex, may bond to spectators, and not if one of its ligands is their like. Any other bond to one counts as another species, and so as another step. Whether such a layer would form, or last at a process's temperature, isn't tested here.", "the_layer_alone_in_rev-vdW-DF2": {"copies_by_their_bonds": {"C to 1 Mo (×3); C to 2 Mo (×2); C to 3 Mo": 3}}, "known_errors": ["Against 9 binding energies of H, O and small molecules on Ru, Rh and Ir, derived from measurements, the mean absolute error was 0.33 eV (29% of the mean size) in rev-vdW-DF2, 0.49 (43%) in r²SCAN+rVV10, 0.33 (29%) in optB88-vdW and 0.29 (25%) in RPBE. In rev-vdW-DF2, all of them were too strong. RPBE's error is mostly that of NH₃ and two alkanes, which it binds too weakly or not at all. In rev-vdW-DF2, 7 differences between them of over 0.2 eV (0.61 on average) were 25% off, and 100% had the right sign. So rev-vdW-DF2 missed our pass mark (0.2 eV and 25%, with differences under 50% off and 85% right in sign). Trends between faces are barely tested. No measured case had a halogen, a precursor or a large ligand, or was on Mo or a compound.", "That check is of clean faces. Among spectators only two values were checked, water's binding among O on Ru and CO's barrier to burning among O on Rh (with 0.44 of a layer, against the measured 0.5), and the mean absolute error was 0.18 eV (20% of the mean size) in rev-vdW-DF2, 0.33 (37%) in r²SCAN+rVV10, 0.18 (21%) in optB88-vdW and 0.27 (30%) in RPBE. These are too few for a pass.", "A lower arrangement may exist. A fragment that is no step's reactant has seldom had such a start.", "Of 161 random states and tops on covered faces, a search twice as long from another seed found one lower by over 0.1 eV for 29 (18%), by 1.12 eV at most, and only a higher one for 25. It found one for 1 of the 2 that had none.", "In 14 random cases with no spin in the narrower cells, VASP's r²SCAN+rVV10 gave the saddles' heights over their two ends within 0.008 eV of this program's on average (1.0% of their mean size), and 0.04 eV at worst."], "search": "The learned potential PET-MAD relaxed 73 starts, and then 32 changes to the lowest. Some were set aside, as a spectator broke up (3 starts); it bonded to a spectator (1 start). Another learned potential relaxed the lowest again. DFT relaxed 4 of the proposed structures.", "reaction": "2 NH3(g) → NH2NH* + 1.5 H2(g)", "its_energy_eV": {"covered": {"rev-vdW-DF2": -0.09, "r²SCAN+rVV10": -0.01, "optB88-vdW": -0.1, "RPBE": 0.98, "range": "1.08 eV, 366% of their mean size (0.09 eV without RPBE)", "signs": "differ, but only by RPBE's"}, "clean": {"rev-vdW-DF2": -0.38, "r²SCAN+rVV10": -0.35, "optB88-vdW": -0.4, "RPBE": 0.56}}, "rise_from_the_clean_face_eV": {"rev-vdW-DF2": 0.3, "r²SCAN+rVV10": 0.34, "optB88-vdW": 0.3, "RPBE": 0.42, "range": "0.12 eV, 35% of their mean size (0.04 eV without RPBE)", "signs": "agree"}, "in_rev-vdW-DF2": {"bonded": "N to 2 Mo; N to 1 Mo", "bonded_on_the_clean_face": "N to 2 Mo; N to 1 Mo", "bonds_to_the_slab_Å": {"N1–Mo(s)": [2.15, 2.22], "N3–Mo(s)": [2.29]}, "own_bonds_Å": {"N1–H2": 1.03, "N1–N3": 1.46, "N3–H4": 1.03, "N3–H5": 1.03}, "bader_charge_e": -0.55, "bader_charges_e": {"N1": -0.84, "H2": 0.33, "N3": -0.74, "H4": 0.35, "H5": 0.34}, "work_function_eV": {"the_layer_alone": 3.73, "with_it": 3.46}, "wavenumbers_cm-1": "169 218 343 360 459 547 680 870 1037 1198 1305 1528 3213 3261 3311", "to_the_nearest_spectators_Å": ["H2–H(l) 2.14", "H5–H(l) 2.37", "H5–H(l) 3.59"], "structure_Å": "N1 0.00 0.00 1.58; H2 -0.06 0.62 2.40; N3 -0.18 -1.39 1.99; H4 -1.04 -1.48 2.56; H5 0.64 -1.71 2.53; Mo(s) -1.28 0.44 -0.09; Mo(s) 1.44 0.28 -0.09; Mo(s) -0.34 -2.23 -0.13; H(l) 1.85 1.58 2.54; H(l) 0.24 -4.04 2.62; H(l) 4.19 -2.26 2.57"}, "notes": ["Some of the clean face's values are from a cell of another width."], "run_times": ["a search for a fragment's layers with the learned potential PET-MAD (172 atoms): 2,164 s on 16 vCPUs (Intel Xeon).", "anneals by molecular dynamics, and relaxations with a learned potential, and not DFT (136 atoms): 90 s on one shared H100.", "relaxations with a learned potential, and not DFT, 2 runs (136 to 141 atoms): 2 to 3 s each on one shared H100.", "rev-vdW-DF2 relaxation of a slab in our DFT code, 8 runs (136 to 141 atoms): 226 to 580 s each on 16 vCPUs (AMD EPYC, Intel Xeon).", "rev-vdW-DF2 single point on a slab in our DFT code, with a search for lower electronic states, 4 runs (136 to 141 atoms): 117 to 1,660 s each on 16 vCPUs (AMD EPYC, Intel Xeon).", "a search for a fragment's poses with the learned potential PET-MAD (105 atoms): 200 s on 16 vCPUs (Intel Xeon).", "a search for a fragment's poses among spectators with the learned potential PET-MAD (141 atoms): 633 s on 16 vCPUs (Intel Xeon).", "r²SCAN+rVV10 single point on a slab in our DFT code, with a search for lower electronic states, 2 runs (136 to 141 atoms): 258 to 813 s each on 16 vCPUs (AMD EPYC, Intel Xeon).", "optB88-vdW single point on a slab in our DFT code, with a search for lower electronic states, 2 runs (136 to 141 atoms): 123 to 295 s each on 16 vCPUs (AMD EPYC, Intel Xeon).", "RPBE single point on a slab in our DFT code, with a search for lower electronic states, 2 runs (136 to 141 atoms): 91 to 122 s each on 16 vCPUs (AMD EPYC).", "rev-vdW-DF2 force constants of an adsorbate by finite differences in our DFT code (141 atoms): 1,595 s on 16 vCPUs (Intel Xeon)."]}